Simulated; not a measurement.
{"formula": "La2Au3Zn4In", "space_group": "P-4m2", "property": "orbital make-up of the electronic states", "method": {"name": "r²SCAN, with Löwdin's projections of the states", "program": "our DFT code", "known_error": "In our tests on 61 crystals, our DFT code and VASP agreed within 0.05 eV on a centre and 1 point on a share nine times in ten, but another choice of orbitals often changes a share by 10 to 60% of itself, and typically moves a centre by 0.1 eV, or by 0.3 for an early metal's d and 0.7 for a metal's p."}, "notes": ["Our DFT code projects the states on free atoms' orbitals, made orthogonal by Löwdin's method, and our own script averages over energy, so counts and shares are approximate.", "A shell's centre is the mean energy of the middle 80% of its filled states, over all its element's atoms, and its marks are the means around their 10% and 90% points. Its count includes its share of the bonds, so a formally empty shell has one too.", "In our tests against measurement (in arXiv:1505.05245 and arXiv:2007.11150), r²SCAN put the d states of Zn and Cd 1.6 to 3.2 eV too high.", "Energies are from the Fermi level, and states are counted down to −12 eV, or −17 for La 5d, Zn 3d, In 5s and In 5p. A shell may have gaps between its marks, so its centre is a mean and needn't be a level. Weight in a distant band can pull a mark far out, and the centre too.", "Densities of states are of both spins, and are converged to about 5%, except beside narrow peaks and in dips. Those at the Fermi level are averaged over about 0.1 eV, so beside a steep edge they take in its tail.", "The rest of the states lies in shells that aren't named, such as most elements' outer s, or in no orbital, as between the atoms. Most metals' empty p shells aren't projected on, so their neighbours' counts and shares take in part of that weight.", "The d shell of La is wide enough to take in part of the neighbours' states, so its weight in the filled states and at the Fermi level can be too high.", "The f shell of La is empty in the free atom, so its count is mixed in from other states, and its weight in the filled states and at the Fermi level depends much on the projection.", "These states are calculated without spin–orbit coupling, which would split Au 5d and In 5p."], "structure": {"cell": {"a": 4.352, "c": 11.136}, "sites": [["La", "2g", 0, 0.5, 0.2579], ["Au", "1a", 0, 0, 0], ["Au", "2g", 0, 0.5, 0.6307], ["Zn", "1c", 0.5, 0.5, 0.5], ["Zn", "1d", 0, 0, 0.5], ["Zn", "2g", 0, 0.5, 0.8595], ["In", "1b", 0.5, 0.5, 0]], "relaxed_in": "r²SCAN", "starting_structure": "a calculated one from the Alexandria database"}, "values": {"filled_shells": {"La 5d": {"electrons_per_atom": 2.4, "centre_eV": -2.3, "lower_mark_eV": -6.4, "upper_mark_eV": -0.2}, "La 4f": {"electrons_per_atom": 0.2, "centre_eV": -1.7, "lower_mark_eV": -5.4, "upper_mark_eV": -0.1}, "Au 5d": {"electrons_per_atom": 9.7, "centre_eV": -4.92, "lower_mark_eV": -6.4, "upper_mark_eV": -4.0}, "Zn 3d": {"electrons_per_atom": 10.0, "centre_eV": -7.45, "lower_mark_eV": -7.7, "upper_mark_eV": -6.7}, "In 5s": {"electrons_per_atom": 1.4, "centre_eV": -5.76, "lower_mark_eV": -8.6, "upper_mark_eV": -1.7}, "In 5p": {"electrons_per_atom": 2.9, "centre_eV": -2.75, "lower_mark_eV": -6.7, "upper_mark_eV": -0.4}}, "states_at_the_fermi_level_per_eV_per_atom": 0.64, "mean_states_per_eV_per_atom_in_ranges_from_the_fermi_level": {"−1.5 to 0 eV": 0.45, "−0.3 to 0 eV": 0.63, "0 to 0.3 eV": 0.65, "0 to 1.5 eV": 0.47}, "shares_at_the_fermi_level_percent": {"La 5d": 42, "In 5p": 10, "La 4f": 5, "Au 5d": 4, "In 5s": 1, "Zn 3d": 1, "the rest": 39}, "states_at_the_fermi_level_per_eV_per_atom_of_its_element": {"La 5d": 1.33, "La 4f": 0.14, "Au 5d": 0.084, "Zn 3d": 0.01, "In 5s": 0.056, "In 5p": 0.61}}, "ground_state": {"method": "r²SCAN", "program": "our DFT code", "energy_above_hull_meV_per_atom": 15, "magnetic_order": "none"}, "notes_on_the_results": {"notes": ["Within 1.5 eV of the Fermi level the density of states, per eV and atom and averaged over about 0.1 eV, is highest (0.66) at +0.10 eV. It stays above half of that from −1.73 to +1.23 eV, which reaches beyond those 1.5 eV. Within 1.5 eV of the Fermi level it is lowest (0.29) at +1.30 eV."]}, "run_times": {"this_property": ["Our DFT code, r²SCAN single point with density of states (10 atoms, 256 k-points, 1,350-point k-mesh for the density of states): 35 s on 16 vCPUs (AMD EPYC)."]}}